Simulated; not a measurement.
{"formula": "CsEuS2", "space_group": "P6_3/mmc", "property": "magnetic moments under pressure", "method": {"name": "r²SCAN+rVV10, from cells of slightly less and more volume with the shape and atoms relaxed, at 0 K", "program": "dft", "known_error": "In our tests of r²SCAN on three strongly magnetic metals, the net moment's fall with pressure was within 12% of the measured one in two of them, but three times too small in YFe₂, and in 29 crystals whose d ln m/d ln V was 1 or more, another meta-GGA found no magnetic order in half, and typically differed by a factor of two in the rest."}, "notes": ["The remaining notes are on the crystal's structure and ground state.", "r²SCAN can make the volume of a compound of divalent Eu 5% too small. It also binds trivalent Eu too weakly, by about 0.6 eV for each Eu atom beyond its usual error, in our test against measurement."], "caution": "The crystal's structure or ground state is in some doubt; see the notes after the results.", "structure": {"cell": {"a": 4.201, "c": 15.834}, "sites": [["Cs", "2c", "1/3", "2/3", 0.25], ["Eu", "2a", 0, 0, 0], ["S", "4f", "1/3", "2/3", 0.5917]], "relaxed_in": "r²SCAN+rVV10", "starting_structure": "a calculated one from the Materials Project"}, "values": {"log_moment_slope_with_log_volume": 0.13, "hydrostatic_bulk_modulus_GPa": 39.5}, "ground_state": {"method": "r²SCAN+rVV10", "program": "dft", "energy_above_hull_meV_per_atom": 28, "magnetic_order": "ferromagnetic", "kind_of_order_is_decided_in_this_method": false}, "notes_on_the_results": {"notes": ["With 2% less and more volume (steps of 0.02 in ln V), and the shape and atoms relaxed, in the same magnetic order, the pressure changes by +0.83 and −0.75 GPa, which is a bulk modulus of 39.5 GPa. Each 1% of volume changes a by 0.36% and c by 0.28%.", "The integral of the spin density's size, which is 1.72 μB per atom, changes by −0.25% when squeezed and by +0.25% when stretched, so d ln m/d ln V is 0.13. The net moment doesn't change.", "The remaining notes are on the crystal's structure and ground state.", "Its Eu has a moment of about 6 μB, which marks it as trivalent, or nearly so. The real trivalent ion has no moment in its ground state, since its orbital moment, which is left out here, cancels its spin. r²SCAN+rVV10 also puts its one empty majority-spin 4f level at or just above the Fermi level, which closes any real gap or makes it far too narrow.", "The magnetic order is undecided, since the lowest states are too close to rank with confidence.", "r²SCAN puts europium's filled 4f states too high, which often closes a gap, and then makes its magnetic order unreliable. In that functional the crystal's electrons nearly fill whole bands, so the real one may well be a semiconductor.", "r²SCAN+rVV10 can choose the wrong magnetic order in a metal."]}, "run_times": {"this_property": ["r²SCAN+rVV10 relaxation in a fixed cell, 5 runs (8 atoms, 576 k-points, spin-polarised): from 16 s (1 step) to 24 s (3 steps) on 16 vCPUs (AMD EPYC), summing to 98 s."]}}